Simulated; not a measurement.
{"formula": "CsVO3", "space_group": "Pbcm", "property": "lattice thermal conductivity", "of": {"temperature_K": 600}, "method": {"name": "the phonons' Boltzmann equation with three-phonon, four-phonon and isotope scattering, and wave-like tunnelling between branches, on forces from r²SCAN", "program": "The DFT code, phono3py 4.13 and FourPhonon 1.3, with our own scripts for the force constants", "known_error": "In our tests near 300 K, some in PBEsol, crystals that were too anharmonic for this method or had imaginary modes came out at 0.3 to 4 times the measured value."}, "notes": ["Wavevectors q are in the reciprocal axes of the conventional cell.", "The remaining notes are on the crystal's structure and ground state.", "In a chromate or an alkali metal's vanadate, the gap in r²SCAN can be too wide, as four were by 15 to 23% in our tests."], "caution": "Some of these results are doubtful; see the notes after them.", "structure": {"cell": {"a": 5.458, "b": 12.305, "c": 5.783}, "sites": [["Cs", "4d", 0.0859, 0.0977, 0.25], ["V", "4d", 0.4494, 0.8279, 0.25], ["O", "4c", 0.4588, 0.25, 0], ["O", "4d", 0.1514, 0.8471, 0.25], ["O", "4d", 0.4102, 0.4451, 0.25]], "relaxed_in": "r²SCAN", "starting_structure": "a measured one from the Crystallography Open Database"}, "values": {"conductivity_W_per_m_K": null}, "ground_state": {"method": "r²SCAN", "program": "dft", "energy_above_hull_meV_per_atom": 0, "magnetic_order": "none"}, "notes_on_the_results": {"notes": ["The conductivity isn't settled, since the calculation gives its phonons a mean width of 19.6% of their frequencies, counting none as over 100%, which is too wide for the method, whose limit is 8%. That width may be the method's error, since the crystal has stiff bonds, with phonons up to 996 cm⁻¹, and where such bonds swing, as in a molecular ion, this method can overstate four-phonon scattering. Without four-phonon scattering, whose calculated rates are unsure once they are so high, the mean width would be 7.9%. The fitted force constants give no imaginary phonon.", "The solution itself came to 0.69 W/(m K), as a mean over directions. That and the figures below may be far off, and count as no values. In our tests, crystals that were too anharmonic mostly came out at 0.4 to 0.9 times their measured conductivities, but CuI at 4 times. The force constants were fitted to the forces in 70 randomly displaced supercells, with Born charges found by perturbation theory with r²SCAN.", "By direction, the solution came to 0.46 W/(m K) along a, 0.56 along b and 1.04 along c.", "The heat capacity is 1.95 MJ/(m³ K). In displacements as large as classical thermal motion's, the cubic forces are 22% of the harmonic ones. The strongest bonds set that figure, which says little of a loosely held atom. Over all the modes, most of which carry little heat, the phonons' widths are on average 19.6% of their frequencies, and would be 7.9% without four-phonon scattering. Four-phonon collisions make 50% of the scattering of those that carry the heat.", "Half of the heat is carried by phonons below 276 cm⁻¹, and nine tenths below 811, in a spectrum that reaches 996 and whose widest gap runs from 530 to 687. Half is carried by free paths of over 0.86 nm, in modes that hold 4.0% of the heat capacity. Half is carried by phonons that are faster than 3.0 km/s, and half by those that live longer than 0.25 ps. These medians follow whichever modes still carry the heat, so more scattering can raise them. Those figures are of the mean over directions. In the worst one, half of the heat is carried by modes that hold 0.61% of the heat capacity, and the carriers' velocities have a median component that way of 1.3 km/s, and their lifetimes a median of 0.54 ps. In the best, those are 3.2%, 3.5 km/s and 0.23 ps.", "By frequency, in steps of 100 cm⁻¹ from zero, the shares of the heat are 31, 10, 14, 6, 1, 2, 0, 23 and 11%, with 2% above 900. By branch, counted from the lowest at each wavevector, the first 6 carry 6, 9, 7, 1, 1 and 1%, and the other 54 together 76%.", "These are the 8 modes with the largest shares of the heat on this mesh of 405 wavevectors, each with its number of equivalent wavevectors, its frequency, speed and lifetime, and their joint share: branch 2 at q = (0, 1/5, 0), ×2, 12 cm⁻¹, 2.1 km/s, 23 ps, 2.2%; branch 50 at q = (0, 1/5, 1/9), ×4, 768 cm⁻¹, 17 km/s, 0.25 ps, 1.8%; branch 2 at q = (0, 0, 1/9), ×2, 15 cm⁻¹, 2.2 km/s, 13 ps, 1.8%; branch 50 at q = (1/9, 0, 1/9), ×4, 763 cm⁻¹, 16 km/s, 0.24 ps, 1.7%; branch 3 at q = (0, 0, 1/9), ×2, 27 cm⁻¹, 3.6 km/s, 3.6 ps, 1.3%; branch 3 at q = (1/9, 0, 0), ×2, 18 cm⁻¹, 2.6 km/s, 5.1 ps, 1.1%; branch 50 at q = (1/9, 1/5, 1/9), ×8, 742 cm⁻¹, 13 km/s, 0.11 ps, 1.0%; branch 50 at q = (1/9, 1/5, 2/9), ×8, 794 cm⁻¹, 9.1 km/s, 0.23 ps, 1.0%. The modes nearest Γ also stand for the longer waves that the mesh misses, so their shares, and those of the lowest frequencies, depend on the mesh. The four-phonon rates are sampled at random, so the lifetime and share of a mode that is scattered mostly that way can be far off.", "It would be 82% higher without four-phonon scattering, the same with one isotope of each element, and 1% lower by relaxation times, which treat every collision as resisting the flow. Tunnelling between modes gives 49% of it, or 0.34 W/(m K), which is left out of the shares of the heat above. Our own correction for the longest sound waves, which phono3py's mesh samples poorly, gives 3% of the conductivity. In grains of 100 nm, whose walls scatter every phonon, it is 0.68 W/(m K), or 99% as much. That includes 0.34 W/(m K) of tunnelling, which was calculated again with the walls' scattering added to the modes' widths. Of the heat in those grains, tunnelling aside, half is carried below 297 cm⁻¹ and nine tenths below 811, and the lowest three branches carry 20%. With tunnelling, the conductivity within such a grain is 0.46 W/(m K) along a, 0.55 along b and 1.03 along c. Tunnelling isn't calculated again for the mean values without four-phonon scattering and with one isotope of each element, but is held at 0.34 W/(m K).", "By the fitted force constants, the lowest optical mode at Γ is 34 cm⁻¹, moving the atoms mostly along a, with 70% of its kinetic energy on Cs, 16% on V and 15% on O; and the lowest mode of the waves that double the cell, at q = (0, 1/2, 0), is 20 cm⁻¹, moving the atoms mostly along a, with 64% of its kinetic energy on Cs, 19% on V and 17% on O. Under 40 cm⁻¹ the fit can be off by tens of cm⁻¹, and can hide a weak instability. A mode can be low because its atoms are heavy, so these shares needn't show which atom is held most loosely.", "At 600 K its phonons are strongly damped. Heat then also shifts their frequencies, which is left out, and can change the value by a third or more. The widths and the four-phonon share may be too high, and the conductivity too low, since the crystal has stiff bonds, with phonons up to 996 cm⁻¹, and where such bonds swing, as in a molecular ion, this method can overstate four-phonon scattering.", "A separate calculation of its harmonic spectrum, by frozen waves, found no imaginary mode at its own wavevectors.", "The remaining notes are on the crystal's structure and ground state.", "Learned potentials relaxed some other structures of this formula and put them higher, and DFT didn't calculate them, so one may still be lower."]}, "run_times": {"this_property": ["Drawing of randomly displaced supercells: 2 s on 4 vCPUs (AMD EPYC).", "r²SCAN single point, 50 runs: from 7 s (80 atoms, 2 k-points) to 25 s (100 atoms, 6 k-points) on 16 vCPUs (AMD EPYC), summing to 11 min.", "r²SCAN single point, 24 runs: from 13 s (60 atoms, 2 k-points) to 23 s (100 atoms, 1 k-point) on 4 vCPUs (AMD EPYC), summing to 7.1 min.", "r²SCAN DFPT permittivity and Born charges with their ground state (20 atoms, 24 k-points, further k-points of its own for the field's response): 8 s on 16 vCPUs (AMD EPYC).", "phono3py and FourPhonon, phonon Boltzmann transport with three-phonon scattering and randomly sampled four-phonon processes, after a fit of force constants to given forces (20 atoms, 405 three-phonon q-points): 3.9 min on 16 vCPUs (AMD EPYC).", "Together these used 4.5 vCPU-hours."]}}